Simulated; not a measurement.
{"formula": "AgIrO4", "space_group": "P-1", "property": "Mössbauer parameters", "of": {"nucleus": "193Ir"}, "method": {"name": "r²SCAN", "program": "dft", "known_error": "These runs use the DFT code's usual PAW data, as the ground state did."}, "notes": ["The hyperfine field rests on the calculated magnetic order, leaves out its orbital and dipolar parts, which can be as large, and isn't given as a value. It has hardly been tested at this nucleus, and may be several times off.", "Spin–orbit coupling is left out, which can move the gradients at and beside Ir. In our tests it moved some heavy elements' by next to nothing, and Bi's in Bi₂Se₃ by over half.", "The gradients are those of the magnetic state, whose order, uneven filling of the orbitals or slight distortion can give a site a gradient or an asymmetry that the structure's symmetry forbids.", "The gradient at Ir depends on how its open d shell is filled, which spin–orbit coupling, left out here, can change. In our tests on four salts of Fe with nearly degenerate d orbitals, the splittings were mostly 1.6 to 3 times too large.", "Where the asymmetry is near 1, the signs and Vzz's axis say little.", "The remaining notes are on the crystal's structure and ground state.", "Without a U, r²SCAN can turn an insulating oxide or halide with moments into a metal.", "r²SCAN can give a metal moments that are too large, or that the real one lacks, and can choose the wrong order."], "caution": "The crystal's structure or ground state is in some doubt; see the notes after the results.", "structure": {"cell": {"a": 5.126, "b": 5.299, "c": 6.245, "alpha": 67.43, "beta": 74.26, "gamma": 86.25}, "sites": [["Ag", "2i", 0.1548, 0.3569, 0.3083], ["Ir", "2i", 0.2901, 0.0808, 0.8493], ["O", "2i", 0.0153, 0.1464, 0.1131], ["O", "2i", 0.2173, 0.4013, 0.6301], ["O", "2i", 0.4151, 0.7649, 0.0827], ["O", "2i", 0.439, 0.9895, 0.4154]], "relaxed_in": "r²SCAN", "starting_structure": "a calculated one from the Alexandria database"}, "values": {"sites": {"Ir": {"isomer_shift_mm_per_s": 0.2, "quadrupole_splitting_mm_per_s": 1.26, "Vzz_1e21_V_per_m2": 7.08, "asymmetry": 0.99, "contact_hyperfine_field_T": null}}}, "ground_state": {"method": "r²SCAN", "program": "dft", "energy_above_hull_meV_per_atom": 93, "magnetic_order": "antiferromagnetic", "kind_of_order_is_decided_in_this_method": false}, "notes_on_the_results": {"notes": ["The parameters are for atoms at rest. Velocities are for the γ ray of 73 keV. The splitting has the sign of eQVzz, for the ground level's tabulated quadrupole moment Q of +751 mb (Stone, IAEA, INDC(NDS)-0833, 2021).", "At Ir the asymmetry is so near 1 that the quadrupole splitting and Vzz have no sign.", "At Ir the calculation gives a contact hyperfine field of size 20.3 T.", "By Löwdin's projections in the DFT code, Ir's d orbitals hold 6.76 electrons, and dxy + dx²−y² − (dxz + dyz)/2 − dz² is −0.02, with z along the axis of Vzz. These counts move charge from anions to cations, so they compare only between sites with like neighbours, and to about 0.03 electron. A positive imbalance makes Vzz more positive, but uneven p orbitals, which aren't counted, often outweigh it.", "The isomer shift is against Ir metal, from the density at the nucleus by a straight line that is fitted to the measured shifts of 7 sites. So few sites make the known error itself unsure, and five of them are complex ions, which we calculated in salts of our own choice.", "The remaining notes are on the crystal's structure and ground state.", "The magnetic order is undecided, since the lowest states are too close to rank with confidence.", "We don't give the band gap with spin–orbit coupling, which is in doubt."]}, "run_times": {"this_property": ["r²SCAN single point with electric field gradients (24 atoms, 700 k-points, spin-polarised): 2.8 min on 16 vCPUs (Intel Xeon).", "r²SCAN single point with electric field gradients on a coarser k-mesh as a check (24 atoms, 320 k-points, spin-polarised): 75 s on 16 vCPUs (Intel Xeon).", "r²SCAN single point (24 atoms, 336 k-points, spin-polarised): 5.3 min on 16 vCPUs (AMD EPYC).", "Together these used 2.5 vCPU-hours."]}}